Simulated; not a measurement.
{"formula": "LiTlCeBr6", "space_group": "P-31c", "property": "electric field gradients and quadrupole couplings", "method": {"name": "r²SCAN+rVV10", "program": "dft", "known_error": "In our tests on 74 crystals, 83 quadrupole couplings of various elements lay typically 10% from the measured ones, and within 25% four times in five, though small ones can be far off."}, "notes": ["The gradients are for atoms at rest. Vzz is the tensor's principal value of largest size. A coupling is the size of eQVzz/h, for the isotope's tabulated quadrupole moment Q (Stone, IAEA, INDC(NDS)-0833, 2021).", "Spin–orbit coupling is left out, which can move the gradients at and beside Tl and Ce. In our tests it moved some heavy elements' by next to nothing, and Bi's in Bi₂Se₃ by over half.", "We haven't compared a gradient at Tl with measurement, so the known error doesn't cover it.", "The remaining notes are on the crystal's structure and ground state.", "r²SCAN leaves the 4f electron of trivalent Ce at the Fermi level, which can make an insulator a metal. A partly filled 4f shell has several states in r²SCAN, and a calculation can end in one that is up to 0.1 eV per atom above the lowest.", "Without spin–orbit coupling, the gap in r²SCAN+rVV10 of a halide of Tl or Pb is typically about 10% too narrow."], "caution": "The crystal's structure or ground state is in some doubt; see the notes after the results.", "values": {"sites": {"Li": {"Vzz_1e21_V_per_m2": -0.008, "asymmetry": 0.0, "isotope": "7Li", "quadrupole_coupling_size_MHz": 0.0081, "highest_NQR_line_MHz": 0.004}, "Tl": {"Vzz_1e21_V_per_m2": -0.74, "asymmetry": 0.0}, "Ce": {"Vzz_1e21_V_per_m2": null}, "Br": {"Vzz_1e21_V_per_m2": 8.3, "asymmetry": 0.8, "Vzz_axis": "at 81° to its shortest bond (to Li)", "isotope": "79Br", "quadrupole_coupling_size_MHz": 61.9, "highest_NQR_line_MHz": 34.1}}}, "structure": {"cell": {"a": 7.121, "c": 13.787}, "sites": [["Li", "2c", "1/3", "2/3", 0.25], ["Tl", "2b", 0, 0, 0], ["Ce", "2d", "2/3", "1/3", 0.25], ["Br", "12i", 0.0056, 0.3734, 0.134]], "relaxed_in": "r²SCAN+rVV10", "starting_structure": "a calculated one from the Alexandria database"}, "ground_state": {"method": "r²SCAN+rVV10", "program": "dft", "energy_above_hull_meV_per_atom": 34, "magnetic_order": "none"}, "notes_on_the_results": {"notes": ["In 10²¹ V/m², Vzz comes out as −0.05 (asymmetry 0.00) at Ce. That isn't given as a value, since the f shell may be partly filled, and this calculation can't be relied on for which of its orbitals are filled.", "By Löwdin's projections, Br's p orbital along the axis of Vzz holds 1.69 electrons, and the two across it 1.83 each on average. These counts move charge from anions to cations, so they compare only between sites with like neighbours, and to about 0.03 electron. In our tests an imbalance of under 0.2 electron followed the gradient poorly.", "The remaining notes are on the crystal's structure and ground state.", "Its Ce comes out tetravalent, with no moment, which is doubtful in a compound without N, O, F or Cl: in our tests Ce was trivalent in all 30 such compounds that had a gap and a measured structure, though most of their formulas ask for that. So the real crystal, if it exists, may have moments on Ce, and then a narrower gap or none, whatever the method's usual error."]}, "run_times": {"this_property": ["r²SCAN+rVV10 single point with electric field gradients (18 atoms, 75 k-points): 22 s on 16 vCPUs (Intel Xeon).", "r²SCAN+rVV10 single point (18 atoms, 75 k-points): 16 s on 16 vCPUs (Intel Xeon).", "Together these used 10 vCPU-minutes."]}}